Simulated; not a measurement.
{"formula": "Cu2NiAsS4", "space_group": "I-42m", "property": "magnetic moments under pressure", "method": {"name": "r²SCAN, from cells of slightly less and more volume with the shape and atoms relaxed, at 0 K", "program": "dft", "known_error": "In our tests of r²SCAN on three strongly magnetic metals, the net moment's fall with pressure was within 12% of the measured one in two of them, but three times too small in YFe₂, and in 29 crystals whose d ln m/d ln V was 1 or more, another meta-GGA found no magnetic order in half, and typically differed by a factor of two in the rest."}, "notes": ["The remaining notes are on the crystal's structure and ground state.", "Without a U, r²SCAN can turn an insulating sulfide or selenide with moments into a metal, as r²SCAN did GaV₄S₈ in our tests, though most such metals had no gap in HSE06 either.", "r²SCAN can give a metal moments that are too large, or that the real one lacks, and can choose the wrong order."], "values": {"log_moment_slope_with_log_volume": 1.81, "hydrostatic_bulk_modulus_GPa": 77.9}, "structure": {"cell": {"a": 5.324, "c": 10.141}, "sites": [["Cu", "4d", 0, 0.5, 0.25], ["Ni", "2a", 0, 0, 0], ["As", "2b", 0, 0, 0.5], ["S", "8i", 0.244, 0.244, 0.1238]], "relaxed_in": "r²SCAN", "starting_structure": "a calculated one from the Alexandria database"}, "ground_state": {"method": "r²SCAN", "program": "dft", "energy_above_hull_meV_per_atom": 98, "magnetic_order": "antiferromagnetic"}, "notes_on_the_results": {"notes": ["With 2% less and more volume (steps of 0.02 in ln V), and the shape and atoms relaxed, in the same magnetic order, the pressure changes by +1.63 and −1.48 GPa, which is a bulk modulus of 77.9 GPa. Each 1% of volume changes a by 0.28% and c by 0.43%.", "The integral of the spin density's size, which is 0.14 μB per atom, changes by −3.55% when squeezed and by +3.68% when stretched, so d ln m/d ln V is 1.81."]}, "run_times": {"this_property": ["r²SCAN relaxation in a fixed cell, 8 runs (16 atoms, 300 k-points, spin-polarised): from 1.7 min (3 steps) to 3.7 min (5 steps) on 16 vCPUs (Intel Xeon), summing to 20 min."]}}